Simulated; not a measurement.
{"formula": "Ca2ScGaTe5", "space_group": "Cmc2_1", "property": "surface energy and band edges", "of": {"face": "(0 1 0)", "termination": "Te, with Te at 0.95 Å beneath it as cut"}, "method": {"name": "r²SCAN+rVV10 on a slab, with HSE06 for the band edges that are marked so", "program": "dft", "known_error": "In our tests on ten faces, ionisation energies were on average 0.4 eV off in HSE06 and 0.8 in r²SCAN, and up to 1.1 and 1.7 too low (MgO), and seven faces' affinities 0.3 and 0.4 eV off on average, and up to 0.9 and 1.2; the surface energy is untested."}, "notes": ["The band edges are the crystal's own, and leave out the face's states in the gap.", "The cut isn't flat, but goes round some atoms.", "The cut breaks 10.7 Ca–Te (3.27 to 3.60 Å) bonds per nm², for the two new faces together.", "The slab is bare and stoichiometric. A learned potential (PET-OMat) chose its cut and starting positions, from which r²SCAN+rVV10 relaxed it, with its middle held. A reconstruction may have been missed.", "The remaining notes are on the crystal's structure and ground state.", "Without spin–orbit coupling, a narrow gap in r²SCAN+rVV10 of a compound of Sb, Te, Hg or Tl can be too wide as well as too narrow.", "With spin–orbit coupling a gap in r²SCAN+rVV10 is usually too narrow, so it needn't be nearer the real one than the gap without."], "structure": {"cell": {"a": 4.19, "b": 19.127, "c": 13.39}, "sites": [["Ca", "4a", 0, 0.119, 0], ["Ca", "4a", 0, 0.1279, 0.3561], ["Sc", "4a", 0, 0.2056, 0.6529], ["Ga", "4a", 0, 0.4397, 0.2441], ["Te", "4a", 0, 0.0466, 0.6273], ["Te", "4a", 0, 0.2903, 0.004], ["Te", "4a", 0, 0.3091, 0.3107], ["Te", "4a", 0, 0.3553, 0.6746], ["Te", "4a", 0, 0.4971, 0.9115]], "relaxed_in": "r²SCAN+rVV10", "starting_structure": "a calculated one from the Alexandria database", "slab": {"atoms": 54, "thickness_A": 28.7, "surface_cell": {"a": 4.19, "b": 13.39, "gamma": 90.0}}}, "values": {"surface_energy_J_per_m2": 0.4, "ionisation_energy_eV": 5.56, "electron_affinity_eV": 4.61, "ionisation_energy_hse06_eV": 5.73, "electron_affinity_hse06_eV": 4.43, "gap_at_face_eV": 0.41, "filled_surface_states_above_valence_top_eV": 0.54, "tensile_surface_stress_averaged_over_directions_N_per_m": 0.0, "outer_atoms_move_out_from_slab_middle_A": {"Te": -0.1}}, "ground_state": {"method": "r²SCAN+rVV10", "program": "dft", "energy_above_hull_meV_per_atom": 53, "magnetic_order": "none"}, "notes_on_the_results": {"notes": ["The values leave out spin–orbit coupling, which takes the crystal's gap from 0.95 to 0.72 eV, and can move both band edges.", "Another cut of this face gives 0.46 J/m²."]}, "run_times": {"this_property": ["The learned potential PET-OMat, first guess at the structure, which DFT may not use (18 atoms): 12 s on 4 vCPUs (AMD EPYC).", "The learned potential PET-OMat, screening and relaxations of candidate slabs, 4 runs (at most 128 atoms): from 38 s (1 face) to 6.0 min (15 faces) on 16 vCPUs (AMD EPYC), summing to 11 min.", "r²SCAN+rVV10 relaxation in a fixed cell, 9 runs (cell with vacuum): from 36 s (36 atoms, 12 k-points, 7 steps) to 8.2 min (90 atoms, 4 k-points, 6 steps) on 16 vCPUs, summing to 25 min.", "r²SCAN+rVV10 single point, 25 runs: from 10 s (18 atoms, 63 k-points) to 4.0 min (36 atoms, 78 k-points, cell with vacuum) on 16 vCPUs, summing to 38 min.", "r²SCAN+rVV10 single point with band energies, 5 runs: from 8 s (18 atoms, 60 k-points, bands at 1 k-point) to 26 min (144 atoms, 6 k-points, bands at 9 k-points, cell with vacuum) on 16 vCPUs, summing to 44 min.", "r²SCAN+rVV10 single point with band energies (18 atoms, 40 k-points, bands at 1 k-point): 79 s on 4 vCPUs (Intel Xeon).", "HSE06 single point (18 atoms, 40 k-points): 83 s on 32 vCPUs (Intel Xeon).", "HSE06 single point, 2 runs (36 atoms, 8 k-points, cell with vacuum): 1.9 to 5.2 min each on 16 vCPUs (Intel Xeon).", "Together these used 34 vCPU-hours.", "These runs were for 8 cuts of its faces together."]}}